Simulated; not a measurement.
{"formula": "FeSO4·H2O", "space_group": "C2/c", "property": "the elastic constants, and the bulk, shear and Young's moduli, in a hybrid", "method": {"name": "small strains in a hybrid, starting from the crystal as relaxed in r²SCAN0", "program": "dft", "run_in": "r²SCAN0", "as_run": ["The DFT code strained the relaxed crystal in r²SCAN0. Its stresses aren't corrected for its coarse k-mesh, since we make no such correction for a magnetic insulator."], "by_quantity": ["bulk modulus: r²SCAN0, Hill's mean"], "in_general": "The crystal is strained slightly along each independent direction, in the hybrid that relaxed it and its own magnetic order. Each cell's atoms are relaxed on a coarse k-mesh, and r²SCAN's change of stress on a fine one corrects for that, except in a magnetic or correlated insulator, or where a strain nearly closes r²SCAN's gap. The moduli are Hill's means at 0 K. The DFT code relaxes the crystal and each strained cell's atoms, and gives the stresses. Our own scripts combine them and fit the constants."}, "notes": ["The DFT code strained the relaxed crystal in r²SCAN0. Its stresses aren't corrected for its coarse k-mesh, since we make no such correction for a magnetic insulator."], "values": {"bulk_modulus_in_GPa": 52, "shear_modulus_in_GPa": 26, "Young's_modulus_in_GPa": 67}, "structure": {"cell": {"a": 6.958, "b": 7.634, "c": 7.599, "beta": 115.97}, "sites": [["Fe", "4c", 0.25, 0.25, 0], ["H", "8f", 0.0851, 0.0332, 0.7072], ["S", "4e", 0, 0.4099, 0.25], ["O", "4e", 0, 0.8924, 0.25], ["O", "8f", 0.0186, 0.3018, 0.1008], ["O", "8f", 0.1909, 0.4765, 0.8399]], "relaxed_in": "r²SCAN0", "starting_structure": "a measured one from the Crystallography Open Database"}, "notes_on_the_results": {"notes": ["Elastic constants in GPa (atoms relaxed under strains of about 1%, x along a and y in the plane of a and b): C₁₁ = 131, C₁₂ = 61.1, C₁₃ = 35.4, C₂₂ = 72.2, C₂₃ = 25.5, C₃₃ = 69.1, C₄₄ = 24.6, C₅₅ = 34.8, C₆₆ = 31.3, C₁₅ = −26.0, C₂₅ = −5.2, C₃₅ = −2.8, C₄₆ = 5.1.", "A polycrystal, by Hill's mean: bulk modulus 52.4 GPa, shear modulus 25.8 GPa, Young's modulus 66.6 GPa, Poisson's ratio 0.29."]}, "run_times": {"this_calculation": ["r²SCAN0 relaxation in a fixed cell for the elastic constants, 9 runs (36 atoms, 20 k-points, spin-polarised): from 80 s (4 steps) to 5.0 min (8 steps) on 16 vCPUs, summing to 21 min."]}}